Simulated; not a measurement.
{"material": "amorphous As₃₃Se₄₃S₂₄", "nominal_atomic_percent": {"As": 33.0, "S": 24.0, "Se": 43.0}, "how_its_cells_were_made": "A learned potential (a NEP) cooled 6 melts of about 100 atoms (starting temperature 1200 K) at 0.7 K/ps, under 0.3 GPa, and another, PET-MAD, annealed them. VASP, in r²SCAN+rVV10 without spin, then relaxed each glass's atoms and volume at 0 K. The melts were cooled under a load, which was chosen to bring six trial glasses near their measured densities. So fast a quench leaves more disorder than a real glass has, and the composition may really crystallise or unmix.", "cell": "Number 5 of 6. One cell's values scatter about the glass's.", "atoms_in_the_cell": {"As": 32, "S": 23, "Se": 42}, "structure": {"method": "A learned potential's quench, last relaxed in r²SCAN+rVV10 by our DFT code.", "cubic_cell_side_angstrom": 13.966, "positions_angstrom": {"As": [[7.54, 10.34, 11.18], [10.4, 4.67, 1.36], [4.9, 13.52, 11.55], [10.28, 3.81, 12.16], [4.66, 3.17, 12.21], [1.84, 3.85, 0.41], [7.5, 0.6, 0.01], [2.73, 8.71, 1.91], [7.27, 2.77, 4.91], [8.07, 8.34, 8.24], [10.87, 3.02, 5.08], [12.65, 8.86, 0.77], [12.66, 12.97, 10.47], [1.69, 10.3, 4.78], [8.12, 10.12, 3.35], [8.26, 12.64, 9.47], [5.13, 6.45, 0.52], [10.25, 12.69, 13.86], [4.81, 10.75, 3.29], [12.84, 6.4, 10.44], [12.9, 5.56, 3.77], [6.12, 5.62, 6.94], [13.84, 13.24, 4.13], [4.55, 3.38, 2.57], [11.54, 10.09, 4.96], [13.73, 11.58, 7.39], [8.65, 0.95, 7.01], [5.26, 12.51, 8.24], [0.42, 2.47, 5.63], [7.41, 4.27, 9.96], [9.76, 8.26, 13.22], [11.19, 7.34, 7.64]], "S": [[6.29, 7.87, 6.88], [6.57, 8.05, 1.2], [8.95, 13.81, 12.35], [13.61, 11.09, 9.62], [11.1, 11.71, 3.25], [11.49, 11.3, 6.82], [3.86, 9.71, 5.14], [3.06, 4.76, 12.67], [2.61, 0.09, 6.92], [3.82, 5.56, 6.53], [9.49, 10.87, 10.1], [11.08, 5.29, 5.1], [9.14, 6.36, 7.97], [9.14, 2.63, 3.64], [11.71, 9.34, 12.73], [11.26, 5.47, 13.35], [8.8, 13.45, 1.53], [7.29, 11.75, 7.58], [11.56, 13.58, 3.92], [12.09, 0.18, 13.62], [6.78, 1.44, 8.3], [6.65, 11.65, 4.26], [2.98, 7.1, 7.49]], "Se": [[8.09, 4.84, 12.18], [10.08, 0.01, 8.65], [6.01, 1.58, 3.18], [2.66, 6.59, 9.73], [0.91, 4.69, 4.86], [9.73, 3.1, 7.21], [3.85, 10.55, 8.21], [0.87, 1.37, 3.52], [6.65, 8.18, 3.43], [4.6, 13.5, 6.12], [0.95, 8.37, 3.47], [0.71, 3.68, 10.84], [7.49, 1.89, 10.34], [5.07, 4.58, 10.21], [3.42, 2.04, 0.87], [12.44, 3.73, 2.29], [11.43, 8.29, 9.84], [12.55, 5.44, 8.22], [1.66, 8.54, 13.71], [3.5, 6.47, 2.3], [5.56, 13.04, 13.85], [13.5, 12.68, 12.74], [6.69, 5.09, 4.63], [0.77, 7.88, 10.11], [8.27, 10.19, 13.43], [0.12, 2.81, 13.01], [0.04, 6.9, 0.12], [0.62, 9.4, 6.77], [2.94, 12.1, 11.52], [13.14, 2.49, 9.55], [0.25, 0.41, 9.28], [3.5, 12.82, 3.3], [2.25, 12.61, 1.31], [6.25, 4.42, 1.22], [10.04, 2.55, 0.24], [7.15, 8.04, 10.48], [2.52, 2.31, 6.91], [3.32, 1.4, 11.27], [0.13, 11.92, 2.09], [3.94, 10.22, 10.55], [9.29, 9.27, 5.27], [10.48, 8.07, 1.6]]}}, "density": {"method": "The volume that VASP's r²SCAN+rVV10 gave after the learned potential's quench.", "known_error": "It was about 4% under the measured density in 32 chalcogenide glasses and films.", "g_per_cm3": 3.93}, "thermal_conductivity": {"method": "Calculated by the harmonic theory of Allen and Feldman, in r²SCAN+rVV10 without spin, by our plane-wave PAW DFT code. That relaxed the cell's atoms again at its volume, to 0.003 eV/Å, and found its force constants by perturbation theory, at 300 eV and Γ. They were interpolated to 4×4×4 wavevectors, with the long-ranged forces of the Born charges. A mode's diffusivity sums its couplings to the others by the heat flux, and we gave that sum's delta function a Gaussian's standard deviation of 0.45 meV, which is four spacings of the lower half of the modes. The modes have Bose–Einstein statistics, and the structure is frozen at every temperature. Anharmonicity, the long free paths of sound waves, any electrons' heat and a film's interfaces are left out.", "known_error": "It usually reads low, and it failed its check on changes. For about 35 chalcogenide glasses and films at room temperature, it gave a median of about 0.75 of the measured value, and 0.6 to 1.15 for eight in ten. Most bulk selenides read about 0.7, as did Ge₂Sb₂Te₅, the best-measured film, while one laboratory's films and two Te-rich glasses mostly read high. It followed the changes among bulk Ge–Ga–Se glasses, but among like tellurides it did worse than assuming none. Other temperatures are unchecked, and many such glasses soften or crystallise below 600 K.", "cautions": ["Some of these results are doubtful; see the notes after them."], "at_300_k_w_per_m_k": 0.153, "along_x_y_and_z_at_300_k_w_per_m_k": [0.173, 0.14, 0.146], "by_temperature_w_per_m_k": {"100 K": 0.138, "150 K": 0.146, "200 K": 0.15, "250 K": 0.152, "300 K": 0.153, "400 K": 0.154, "500 K": 0.154, "600 K": 0.155}, "notes_on_the_results": {"cautions": ["In this cell, some interpolated modes away from Γ are imaginary, and are left out."]}}, "dielectric_response": {"method": "Perturbation theory in r²SCAN+rVV10 by our DFT code, on one shifted k-point, with the ions' part from the harmonic modes at Γ. One soft mode can dominate that part in a cell.", "known_error": "These weren't checked against measurements, and defect levels in a quenched cell's gap can inflate them. In 99 chalcogenide cells the electronic constant was a median 6% above that of a method in VASP, and the static one 9%.", "electronic_dielectric_constant": 7.29, "static_dielectric_constant": 9.62, "mean_born_charges_e": {"As": 1.82, "S": -1.12, "Se": -0.77}}, "run_times": ["r²SCAN+rVV10 relaxation, perturbation theory with a field and Allen–Feldman sums in our DFT code (97 atoms): 792 s on 16 vCPUs (AMD EPYC)."]}